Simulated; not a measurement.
{"formula": "LaPdAl2", "space_group": "Cmcm", "property": "plasma frequency and Fermi velocity", "method": {"name": "r²SCAN", "program": "The DFT code and BoltzTraP2 26.3.1", "known_error": "In our tests on 28 metals, its plasma frequencies missed the measured ones by 13% in the median and were mostly too high, most of all in the magnets Fe and FeSn, at 1.7 and 2.6 times the measured."}, "notes": ["BoltzTraP2 interpolated the bands from 1368 irreducible k-points. The sums over the Fermi surface are at 300 K, without spin–orbit coupling. The plasma frequency is Drude's, unscreened. All electrons are taken to have one mean free path λ, which isn't calculated. Correlations that make electrons heavier are left out."], "caution": "The crystal's structure or ground state is in some doubt; see the notes after the results.", "structure": {"cell": {"a": 4.421, "b": 18.089, "c": 4.387}, "sites": [["La", "4c", 0, 0.1076, 0.25], ["Pd", "4c", 0, 0.3221, 0.25], ["Al", "4c", 0, 0.4607, 0.25], ["Al", "4c", 0, 0.7505, 0.25]], "relaxed_in": "r²SCAN", "starting_structure": "a calculated one from the Alexandria database"}, "values": {"plasma_frequency_eV": 3.92, "rms_fermi_velocity_1e5_m_per_s": 4.12, "resistivity_times_mean_free_path_1e-16_ohm_m2": 14.0, "lowest_plasma_frequency_eV": 2.7, "highest_plasma_frequency_eV": 4.65, "resistivity_times_mean_free_path_along_best_axis_1e-16_ohm_m2": 10.2, "resistivity_times_mean_free_path_along_worst_axis_1e-16_ohm_m2": 28.1}, "ground_state": {"method": "r²SCAN", "program": "dft", "energy_above_hull_meV_per_atom": 24, "magnetic_order": "none"}, "notes_on_the_results": {"notes": ["The plasma frequency is 4.65 eV along c, 4.13 along a and 2.70 along b, with a root mean square of 3.92. On their own k-mesh, these sums have 0.76 states per eV and atom at the Fermi level.", "The resistivity times λ is 10.2 × 10⁻¹⁶ Ω m² along c, 12.3 along a and 28.1 along b, with a harmonic mean of 14.0.", "The remaining notes are on the crystal's structure and ground state.", "Another structure of this formula, one built by analogy with a form of LaPdIn₂, in space group Cmcm too but with its atoms arranged differently, lies 18 meV per atom below the crystal."]}, "run_times": {"this_property": ["r²SCAN single point with band energies (8 atoms, 270 k-points, bands at 88 k-points): 15 s on 4 vCPUs (AMD EPYC).", "r²SCAN single point with band energies, 6 runs (8 atoms, 270 k-points): from 5 s (bands at 216 k-points) to 24 s (bands at 528 k-points) on 16 vCPUs, summing to 81 s.", "BoltzTraP2, band interpolation and Boltzmann transport, 4 runs (8 atoms, 8 bands): from 4 s (88 irreducible k-points) to 9 s (1,368 irreducible k-points) on 4 vCPUs (Intel Xeon), summing to 23 s.", "Together these used 24 vCPU-minutes."]}}